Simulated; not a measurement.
{"formula": "Mg4RhPd", "space_group": "P4/mmm", "property": "surface energy and work function", "of": {"face": "(0 0 1)", "terminations": ["Mg, with Rh at 1.44 Å beneath it as cut", "Mg, with Pd at 1.52 Å beneath it as cut"]}, "method": {"name": "r²SCAN on a slab", "program": "dft", "known_error": "In our r²SCAN tests, work functions were 0.2 eV too low on average and up to 0.7 (37 faces of 16 crystals), and five elements' mean surface energies within 21% of measurement; compounds' are untested."}, "notes": ["The surface stress is rough: in our test on one face of a metal, it went from 0.8 to 1.9 N/m with the mesh and the thickness.", "The cut breaks 39.3 Mg–Mg (3.12 Å) bonds per nm², for the two new faces together.", "The slab's two sides differ, so its energy and stress are their means, and any pair of numbers is in the order of the terminations.", "The slab is bare and stoichiometric. A learned potential (PET-OMat) chose its cut and starting positions, from which r²SCAN relaxed it, with its middle held. A reconstruction may have been missed, and no other thickness was tried."], "values": {"mean_surface_energy_J_per_m2": 0.6, "work_function_eV": [3.11, 3.05], "mean_tensile_surface_stress_averaged_over_directions_N_per_m": 0.7, "outer_atoms_move_out_from_slab_middle_A": [{"Mg": -0.03}, {"Mg": -0.08}]}, "structure": {"cell": {"a": 3.189, "c": 10.238}, "sites": [["Mg", "2g", 0, 0, 0.3512], ["Mg", "2h", 0.5, 0.5, 0.1402], ["Rh", "1a", 0, 0, 0], ["Pd", "1d", 0.5, 0.5, 0.5]], "relaxed_in": "r²SCAN", "starting_structure": "a calculated one from the Alexandria database", "slab": {"atoms": 12, "thickness_A": 20.5, "surface_cell": {"a": 3.19, "b": 3.19, "gamma": 90.0}}}, "ground_state": {"method": "r²SCAN", "program": "dft", "energy_above_hull_meV_per_atom": 8, "magnetic_order": "none"}, "run_times": {"this_property": ["The learned potential PET-OMat, first guess at the structure, which DFT may not use (6 atoms): 12 s on 4 vCPUs (AMD EPYC).", "The learned potential PET-OMat, screening and relaxations of candidate slabs, 3 runs (at most 112 atoms): from 52 s (1 face) to 4.8 min (13 faces) on 16 vCPUs (AMD EPYC), summing to 7.0 min.", "r²SCAN relaxation in a fixed cell, 5 runs (cell with vacuum): from 39 s (12 atoms, 144 k-points, 4 steps) to 3.3 min (60 atoms, 24 k-points, 5 steps) on 16 vCPUs, summing to 9.3 min.", "r²SCAN single point, 4 runs: from 31 s (6 atoms, 2,023 k-points) to 44 s (6 atoms, 2,244 k-points) on 4 vCPUs (Intel Xeon), summing to 2.7 min.", "r²SCAN single point, 5 runs: from 20 s (12 atoms, 1,071 k-points) to 3.0 min (60 atoms, 51 k-points, cell with vacuum) on 16 vCPUs (Intel Xeon), summing to 7.7 min.", "Together these used 6.6 vCPU-hours.", "These runs were for 5 cuts of its faces together."]}}